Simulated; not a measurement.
{"formula": "CsAuI3", "space_group": "I4/mmm", "property": "relaxed structure and ground state", "method": {"name": "RPBE", "program": "dft", "in_general": "The crystal is relaxed with density functional theory in a plane-wave PAW code, using RPBE, a GGA functional, with spin. DFT starts from a learned potential's guess (PET-MAD or PET-OMat) where that lies near the starting structure, and from the starting structure too where the guess goes far. A few collinear magnetic orders are tried wherever a moment survives, and the relaxation keeps the starting symmetry unless such an order lowers it. All this is at 0 K, for perfectly ordered crystals, without zero-point energy, spin–orbit coupling, a Hubbard U or long-range dispersion forces.", "caveats": ["Spin–orbit coupling, which is left out, may narrow this gap. In our tests on 207 iodides, pooled over methods from PBE and r²SCAN to hybrids and G₀W₀, it took 0.2 eV off the gap in the median, and up to 0.5."]}, "values": {"volume_Å3_per_atom": 53.7, "density_g_per_cm3": 4.39, "formation_energy_eV_per_atom": -0.74, "band_gap_eV": 0.95, "least_direct_gap_eV": 1.09, "magnetic_order": "none"}, "structure": {"cell": {"a": 8.965, "c": 13.364}, "sites": [["Cs", "4d", 0, 0.5, 0.25], ["Au", "2a", 0, 0, 0], ["Au", "2b", 0, 0, 0.5], ["I", "4e", 0, 0, 0.1956], ["I", "8h", 0.2866, 0.2866, 0]], "relaxed_in": "RPBE", "starting_structure": "a measured one from the Crystallography Open Database", "before_relaxation": {"space_group": "I4/mmm", "cell": {"a": 8.284, "c": 12.092}, "sites": [["Cs", "4d", 0, 0.5, 0.25], ["Au", "2a", 0, 0, 0], ["Au", "2b", 0, 0, 0.5], ["I", "4e", 0, 0, 0.2139], ["I", "8h", 0.2742, 0.2742, 0]]}}, "measured": ["Measured at 297 K: a = 8.284 Å and c = 12.092 Å (Matsushita et al., Acta Crystallographica C, 1997; COD 2006239). The relaxed volume is 29.4% larger. In the measured cell, the relaxed fractional coordinates put every atom within 0.23 Å of its measured place."], "notes_on_the_results": {"notes": ["Relaxed CsAuI₃: space group I4/mmm, 10 atoms in the primitive cell, 53.70 Å³ per atom, 4.39 g/cm³", "Neighbours: Cs has 12 I (4 at 4.54 and 8 at 4.63 Å) [distorted CsI₁₂ cuboctahedron]. Au1 has 6 I (2 at 2.61 and 4 at 3.63 Å, the nearest two 180° apart). Au2 has 4 I at 2.71 Å [AuI₄ square]. I1 has 1 Au at 2.61 Å and 4 Cs at 4.54 Å. I2 has 2 Au at 2.71 and 3.63 Å (180° apart) and 4 Cs at 4.63 Å.", "Formation energy: −0.740 eV per atom, from bcc Cs (space group Im-3m), fcc Au (space group Fm-3m) and solid I₂ (space group Cmce).", "Magnetism: no moments survive from a start with parallel spins.", "Band gap (RPBE): 0.95 eV, indirect, from Γ to a point near k = (0.49, 0, 0). The least direct gap is 1.09 eV, at the zone-boundary point k = (0.5, 0, 0.5). Spin–orbit coupling, which is left out, may narrow this gap. In our tests on 207 iodides, pooled over methods from PBE and r²SCAN to hybrids and G₀W₀, it took 0.2 eV off the gap in the median, and up to 0.5. Here k is in the reciprocal axes of the conventional cell."]}, "run_times": {"this_calculation": ["RPBE single point, 2 runs (10 atoms): 16 s (3×3×3 k-mesh, spin-polarised) and 24 s (128 k-points) on 4 vCPUs (Intel Xeon).", "RPBE relaxation, 3 runs (10 atoms, 75 k-points): from 17 s (2 steps) to 53 s (8 steps) on 4 vCPUs (Intel Xeon), summing to 93 s.", "RPBE single point with band energies, 3 runs (10 atoms, 75 k-points): from 17 s (bands at 19 k-points) to 41 s (bands at 36 k-points) on 4 vCPUs (Intel Xeon), summing to 96 s.", "Together these used 15 vCPU-minutes."]}}